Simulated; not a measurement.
{"formula": "NaPbVO5", "space_group": "C2/c", "property": "orbital make-up of the electronic states", "method": {"name": "r²SCAN, with Löwdin's projections of the states", "program": "our DFT code", "known_error": "In our tests on 61 crystals, our DFT code and VASP agreed within 0.05 eV on a centre and 1 point on a share nine times in ten, but another choice of orbitals often changes a share by 10 to 60% of itself, and typically moves a centre by 0.1 eV, or by 0.3 for an early metal's d and 0.7 for a metal's p."}, "notes": ["Our DFT code projects the states on free atoms' orbitals, made orthogonal by Löwdin's method, and our own script averages over energy, so counts and shares are approximate.", "A shell's centre is the mean energy of the middle 80% of its filled states, over all its element's atoms, and its marks are the means around their 10% and 90% points. Its count includes its share of the bonds, so a formally empty shell has one too.", "What a shell has below the lowest energy that is counted, as in the 2s bands of N, O and F, is left out, so its count can be short.", "Energies are from the valence-band top, and states are counted down to −12 eV, or −17 for Pb 6s. A shell may have gaps between its marks, so its centre is a mean and needn't be a level. Weight in a distant band can pull a mark far out, and the centre too.", "The shares of the highest filled and the lowest empty state are means over any states that are degenerate with them. Those within 0.3 eV can differ, since a flatter band nearby can outweigh that state.", "The rest of the states lies in shells that aren't named, such as most elements' outer s, or in no orbital, as between the atoms. Most metals' empty p shells aren't projected on, so their neighbours' counts and shares take in part of that weight.", "These states are calculated without spin–orbit coupling, which would split Pb 6p.", "The remaining notes are on the crystal's structure and ground state.", "The gap in r²SCAN is typically 20 to 30% too narrow, by our tests."], "structure": {"cell": {"a": 7.06, "b": 9.318, "c": 7.397, "beta": 112.87}, "sites": [["Na", "4e", 0, 0.3375, 0.25], ["Pb", "4a", 0, 0, 0], ["V", "4e", 0, 0.6779, 0.25], ["O", "4e", 0, 0.0945, 0.25], ["O", "8f", 0.1146, 0.2135, 0.635], ["O", "8f", 0.1748, 0.4329, 0.9173]], "relaxed_in": "r²SCAN", "starting_structure": "a calculated one from the Alexandria database"}, "values": {"filled_shells": {"Pb 6s": {"electrons_per_atom": 0.9, "centre_eV": -6.72, "lower_mark_eV": -7.5, "upper_mark_eV": -4.5}, "Pb 6p": {"electrons_per_atom": 0.8, "centre_eV": -3.36, "lower_mark_eV": -4.1, "upper_mark_eV": -1.4}, "V 3d": {"electrons_per_atom": 2.9, "centre_eV": -2.93, "lower_mark_eV": -4.0, "upper_mark_eV": -1.8}, "O 2p": {"electrons_per_atom": 4.9, "centre_eV": -1.79, "lower_mark_eV": -3.9, "upper_mark_eV": -0.4}}, "shares_within_0.3_eV_of_the_valence_band_top_percent": {"O 2p": 96, "V 3d": 1, "the rest": 2}, "shares_within_0.3_eV_of_the_conduction_band_bottom_percent": {"V 3d": 32, "Pb 6s": 30, "O 2p": 29, "the rest": 9}, "shares_of_the_highest_filled_state_percent": {"O 2p": 97, "the rest": 2}, "shares_of_the_lowest_empty_state_percent": {"V 3d": 35, "Pb 6s": 31, "O 2p": 27, "the rest": 7}}, "ground_state": {"method": "r²SCAN", "program": "our DFT code", "energy_above_hull_meV_per_atom": 18, "magnetic_order": "none"}, "run_times": {"this_property": ["Our DFT code, r²SCAN single point with density of states (16 atoms, 100 k-points, 968-point k-mesh for the density of states): 65 s on 16 vCPUs (Intel Xeon)."]}}